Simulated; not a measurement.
{"formula": "BaSe", "space_group": "Fm-3m", "property": "the elastic constants, and the bulk, shear and Young's moduli", "method": {"name": "small strains, starting from the crystal as relaxed in AM05", "program": "VASP 6.6.1", "run_in": "AM05", "as_run": ["VASP strained the relaxed crystal, in AM05."], "in_general": "The cell is strained slightly along each independent direction, its atoms are relaxed, and the elastic constants are read from the stresses, in the ground state's own method and magnetic order. The moduli are Hill's means for a dense polycrystal at 0 K. They say how a perfect crystal gives at first, and nothing of when it yields or breaks. Our DFT code, VASP or ABINIT gives the forces and stresses, and our own scripts fit the constants to them. Outside our DFT code they also relax the atoms, and they correct VASP's stress for its cutoff."}, "notes": ["VASP strained the relaxed crystal, in AM05."], "values": {"bulk_modulus_in_GPa": 38, "shear_modulus_in_GPa": 22, "Young's_modulus_in_GPa": 55}, "structure": {"cell": {"a": 6.585}, "sites": [["Ba", "4a", 0, 0, 0], ["Se", "4b", 0.5, 0.5, 0.5]], "relaxed_in": "AM05", "starting_structure": "a measured one from the Crystallography Open Database"}, "notes_on_the_results": {"notes": ["Elastic constants in GPa (atoms relaxed under strains of about 1%): C₁₁ = 85.2, C₁₂ = 13.8, C₄₄ = 15.7.", "A polycrystal, by Hill's mean: bulk modulus 37.6 GPa, shear modulus 22.0 GPa, Young's modulus 55.2 GPa, Poisson's ratio 0.26."]}, "run_times": {"this_calculation": ["The learned potential PET-OMat, finite-difference Hessian to precondition DFT's relaxation, 2 runs (2 atoms): 1 s each on 4 vCPUs (AMD EPYC).", "VASP, AM05 relaxation in a fixed cell for the elastic constants, 2 runs (2 atoms, 7×7×7 k-mesh, 1 step): 18 s each on 16 vCPUs (AMD EPYC).", "Together these used 9.7 vCPU-minutes."]}}